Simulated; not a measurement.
{"formula": "SrPt(SO4)2", "space_group": "C2/m", "property": "Bader charges", "method": {"name": "r²SCAN, with Bader's analysis of the density", "program": "our DFT code", "known_error": "In our tests on over 100 crystals, our DFT code's and VASP's mean charges of an element differed by 0.01 e in the median, and by about 0.3 e at most, in perchlorates, where our DFT code's match a calculation with all the electrons."}, "notes": ["Sites are numbered by element in the order of the structure's list, and are given only where an element's atoms differ by 0.05 e or more.", "A Bader charge is not an oxidation state: in a salt it's usually smaller, and in an alloy it also counts how the atoms share the space.", "Our own script averages the atoms' charges, and gives any maximum of the density on a bond between two like atoms of a non-metal or metalloid to those atoms.", "The values leave out spin–orbit coupling.", "The remaining notes are on the crystal's structure and ground state.", "In our tests on compounds of Rh, Ir, Pd, Pt or Au with oxygen or a halogen, the gap in r²SCAN was typically 30 to 50% narrower than HSE06's, which may itself be too wide."], "values": {"mean_charges_e": {"Sr": 1.74, "Pt": 1.05, "S": 4.04, "O": -1.36}, "charges_of_unlike_sites_e": {"O1": -1.41, "O2": -1.42, "O3": -1.3}, "mean_basin_volumes_Å3": {"Sr": 17.1, "Pt": 23.1, "S": 3.5, "O": 15.2}}, "structure": {"cell": {"a": 10.082, "b": 5.014, "c": 7.815, "beta": 118.44}, "sites": [["Sr", "2a", 0, 0, 0], ["Pt", "2c", 0, 0, 0.5], ["S", "4i", 0.3992, 0, 0.216], ["O", "4i", 0.2753, 0, 0.2596], ["O", "4i", 0.3577, 0, 0.0092], ["O", "8j", 0.0001, 0.2576, 0.6986]], "relaxed_in": "r²SCAN", "starting_structure": "a calculated one from the Alexandria database"}, "ground_state": {"method": "r²SCAN", "program": "our DFT code", "energy_above_hull_meV_per_atom": 32, "magnetic_order": "none"}, "notes_on_the_results": {"notes": ["The basins leave out 3% of the cell, where the density is under 0.001 electrons per bohr³."]}, "run_times": {"this_property": ["Our DFT code, r²SCAN single point with Bader charges (12 atoms, 240 k-points): 22 s on 4 vCPUs (AMD EPYC)."]}}